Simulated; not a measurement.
{"material": "amorphous Si₃₇Ge₈Se₅₅", "family": "selector and phase-change alloys", "design": {"base": "Se", "second": "Ge", "second_percent": 8, "third": "Si", "third_percent": 37, "fourth": null, "fourth_percent": 0}, "nominal_atomic_percent": {"Ge": 8.0, "Se": 55.0, "Si": 37.0}, "method": "One cell of this glass, which learned potentials quenched from the melt and DFT then relaxed. One cell's values scatter about the glass's. The melts were cooled under a load, which was chosen to bring six trial glasses near their measured densities. So fast a quench leaves more disorder than a real glass has, and the composition may really crystallise or unmix. VASP then calculated the cells in r²SCAN+rVV10 at one k-point, without spin. A cell counts as relaxed if no force is over 0.15 eV/Å. A learned potential proposes how the ions follow a strain or a field, and directions in which it slides are pinned. That can leave one cell's modulus a fifth too high. The moduli are Voigt's averages, an upper bound. Neighbours are counted within 0.4 Å of the sum of their covalent radii but not across four-membered rings, and their means are over the atoms. The mean bond length averages each kind of bond's median. The formation energy is from the elements' crystals and molecules, whose runs had their own cutoff and k-meshes, with no correction. The electrons' responses are plain r²SCAN's. The spectrum is of independent electrons on a finer mesh, with the empty bands raised by HSE06's shift. Tauc's line is fitted where α is 100,000 to 400,000 per cm. The index is at 1550 nm, from that spectrum alone. The index leaves out the defects' absorption, below the Tauc gap or under 0.25 eV in r²SCAN. A nearly gapless cell's index can be a fifth from the others'.", "check_against_measurements": {"summary": "Against measurements on chalcogenide films and glasses, this method's mean error, and its root-mean-square error in a change, were: density 3% low and 4% (32 cases, and 1 with no value); Young's modulus 14% low and 20% (32 cases); index 7% high and 11% (18 cases); dielectric constant κ 4% high and 24% (8 cases, and 2 with no value); Tauc gap 22% low and 29% (27 cases). Over amorphous materials of all sorts, they were 1% high and 2% for 50 bond lengths, and 1% high and 13% for 53 coordination numbers. Between like materials the Tauc gap did no better than predicting no change. There were too few cases to judge dielectric constant κ. No formation energy or thermal conductivity was compared.", "properties": {"density": {"bar": "met", "least_change_taken_as_resolved": "10%"}, "Young's modulus": {"bar": "missed, with an error in a change of 20%, against a bar of 13% and 44% for predicting no change", "least_change_taken_as_resolved": "22%"}, "refractive index": {"bar": "missed, with an error in a change of 11%, against a bar of 3.5% and 22% for predicting no change", "least_change_taken_as_resolved": "13%"}, "mean bond length": {"bar": "missed, with an error in a change of 2.7% among films, against a bar of 2% and 22% for predicting no change", "least_change_taken_as_resolved": "4%"}, "mean coordination number": {"bar": "missed, with an error in a change of 13% (15% among films), against a bar of 10% and 69% for predicting no change", "least_change_taken_as_resolved": "17%"}}, "failed": {"Tauc gap, between like materials": "an error in a change of 29%, against a bar of 9% and 24% for predicting no change"}}, "atoms_in_the_cell": {"Ge": 8, "Se": 55, "Si": 37}, "density_g_per_cm3": 3.543, "youngs_modulus_gpa": 24.785, "mean_coordination": 2.88, "mean_bond_length_angstrom": 2.333, "formation_energy_ev_per_atom": -0.268, "bulk_modulus_gpa": 17.125, "shear_modulus_gpa": 9.845, "failures": [], "structure_from_the_learned_potential": {"cubic_cell_side_angstrom": 14.079, "positions_angstrom": {"Ge": [[3.805, 9.46, 3.526], [0.615, 4.338, 10.805], [7.033, 4.475, 13.934], [9.034, 5.264, 11.178], [13.108, 5.68, 9.399], [10.733, 6.325, 9.552], [4.433, 4.652, 13.75], [13.139, 3.922, 1.308]], "Se": [[10.68, 8.273, 3.865], [2.83, 0.202, 3.361], [6.159, 0.346, 5.016], [9.124, 3.108, 9.166], [7.135, 3.349, 3.433], [7.234, 10.454, 7.844], [5.667, 8.365, 10.731], [9.974, 5.43, 2.068], [3.351, 13.63, 7.102], [13.452, 5.235, 3.699], [0.387, 11.238, 6.583], [5.804, 1.226, 9.369], [12.843, 9.575, 12.603], [2.199, 3.632, 9.167], [0.28, 2.681, 12.566], [2.123, 9.577, 11.764], [3.446, 9.838, 8.147], [9.797, 11.203, 12.275], [8.317, 0.846, 12.127], [13.353, 1.82, 4.3], [10.128, 14.028, 4.614], [6.258, 3.524, 6.647], [10.541, 8.696, 9.736], [7.436, 9.619, 2.221], [12.005, 0.518, 7.298], [13.266, 13.213, 13.104], [3.163, 5.844, 3.101], [7.62, 6.474, 8.428], [0.991, 0.126, 9.931], [0.555, 8.289, 1.799], [2.113, 11.514, 0.967], [4.289, 6.15, 7.941], [13.03, 4.465, 7.343], [0.261, 7.72, 9.04], [8.979, 13.429, 8.826], [2.25, 3.452, 5.685], [1.519, 3.209, 1.737], [5.007, 11.554, 12.603], [4.351, 4.641, 11.248], [10.131, 12.442, 1.45], [10.577, 4.016, 12.652], [13.51, 12.673, 3.091], [7.069, 6.87, 4.788], [4.779, 8.036, 0.024], [1.338, 7.657, 5.51], [12.304, 11.833, 9.666], [13.004, 6.166, 0.086], [9.64, 1.793, 1.169], [9.848, 4.608, 5.853], [9.494, 7.562, 13.229], [10.633, 10.802, 6.6], [5.476, 2.376, 14.047], [1.603, 6.04, 12.165], [5.561, 13.453, 1.372], [11.532, 1.396, 10.746]], "Si": [[10.82, 5.791, 14.006], [4.35, 9.395, 12.289], [6.966, 13.274, 3.186], [5.206, 9.554, 1.659], [0.789, 0.106, 4.359], [14.028, 10.736, 4.379], [7.154, 4.238, 8.648], [11.215, 13.79, 9.25], [0.844, 3.427, 3.881], [5.291, 9.755, 6.826], [5.948, 3.325, 10.437], [8.463, 10.261, 5.913], [7.157, 11.072, 4.006], [9.114, 8.042, 5.602], [9.043, 0.084, 2.57], [4.192, 13.272, 5.029], [4.447, 11.531, 0.748], [1.154, 13.396, 6.514], [13.569, 0.786, 11.503], [11.587, 10.289, 4.552], [3.497, 7.477, 4.681], [7.068, 2.719, 12.383], [0.771, 3.093, 7.461], [1.933, 7.627, 10.57], [7.671, 4.588, 5.244], [5.196, 7.437, 6.272], [8.493, 3.752, 1.616], [1.086, 6.78, 3.417], [3.911, 7.911, 9.343], [1.676, 10.078, 2.77], [8.024, 1.114, 9.89], [12.046, 11.625, 11.935], [9.662, 6.422, 7.32], [0.117, 0.83, 7.913], [4.946, 11.003, 4.869], [10.69, 9.097, 11.967], [11.134, 12.359, 3.461]]}}, "structure_relaxed_by_dft": {"cubic_cell_side_angstrom": 14.086, "positions_angstrom": {"Ge": [[3.788, 9.509, 3.468], [0.405, 4.462, 10.969], [7.01, 4.482, 13.95], [9.155, 5.352, 11.153], [13.343, 5.996, 9.319], [10.904, 6.358, 9.455], [4.398, 4.758, 13.655], [13.387, 2.991, 0.753]], "Se": [[10.725, 8.248, 3.914], [2.788, 0.281, 3.401], [6.163, 0.328, 5.075], [9.16, 2.954, 9.11], [7.096, 3.349, 3.439], [7.238, 10.518, 7.776], [5.631, 8.556, 10.689], [10.095, 5.297, 2.078], [3.316, 13.718, 7.109], [13.378, 5.367, 3.731], [0.385, 11.347, 6.564], [5.779, 1.205, 9.382], [12.913, 9.176, 12.38], [2.117, 3.858, 9.156], [0.78, 1.916, 13.065], [2.141, 9.973, 11.528], [3.492, 10.068, 8.065], [9.953, 11.014, 12.417], [8.203, 0.801, 12.184], [13.228, 1.89, 4.307], [10.121, 14.015, 4.692], [6.207, 3.53, 6.68], [10.228, 8.676, 9.718], [7.399, 9.605, 2.161], [11.95, 0.622, 7.556], [13.504, 12.703, 13.086], [3.095, 5.887, 3.054], [7.623, 6.396, 8.489], [1.01, 0.131, 9.969], [0.469, 8.326, 1.771], [2.111, 11.623, 1.017], [4.272, 6.331, 7.9], [12.974, 4.602, 7.354], [0.207, 8.205, 8.876], [9.042, 13.292, 9.061], [2.146, 3.468, 5.681], [1.581, 3.169, 1.885], [5.004, 11.759, 12.65], [4.371, 4.736, 11.161], [10.113, 12.458, 1.506], [10.442, 3.794, 12.663], [13.516, 12.753, 3.114], [7.105, 6.89, 4.793], [4.551, 8.199, 14.019], [1.376, 7.779, 5.486], [12.362, 11.699, 9.628], [13.227, 5.604, 0.006], [9.555, 1.744, 1.183], [9.82, 4.586, 5.865], [9.667, 7.25, 13.156], [10.659, 10.832, 6.586], [5.305, 2.463, 14.007], [1.637, 6.398, 11.991], [5.545, 13.55, 1.477], [11.571, 1.082, 11.198]], "Si": [[11.028, 5.471, 14.019], [4.287, 9.629, 12.209], [6.98, 13.273, 3.25], [5.172, 9.619, 1.58], [0.737, 0.248, 4.408], [14.058, 10.796, 4.359], [7.221, 4.149, 8.665], [11.288, 13.703, 9.479], [0.684, 3.55, 3.92], [5.294, 9.863, 6.739], [5.947, 3.323, 10.44], [8.494, 10.264, 5.874], [7.156, 11.047, 3.957], [9.128, 8.025, 5.632], [9.048, 0.088, 2.64], [4.149, 13.328, 5.03], [4.447, 11.643, 0.776], [1.102, 13.531, 6.566], [13.707, 0.503, 11.766], [11.622, 10.288, 4.555], [3.495, 7.513, 4.613], [6.997, 2.708, 12.417], [0.719, 3.255, 7.523], [1.859, 7.956, 10.408], [7.636, 4.567, 5.268], [5.193, 7.547, 6.202], [8.485, 3.756, 1.639], [1.001, 6.82, 3.428], [3.885, 8.136, 9.263], [1.638, 10.098, 2.72], [8.013, 1.053, 9.924], [12.188, 11.3, 11.884], [9.645, 6.387, 7.35], [0.092, 0.971, 8.02], [4.921, 11.082, 4.793], [10.703, 8.91, 11.904], [11.152, 12.378, 3.505]]}}, "run_times": ["melt and quench on a learned NEP in LAMMPS, and an anneal on PET-MAD-S 1.6, 6 runs (100 atoms): 1,451 to 1,499 s each on 4 vCPUs (AMD EPYC).", "r²SCAN+rVV10 relaxation in VASP, 6 runs (100 atoms): 533 to 1,262 s each on 16 vCPUs (AMD EPYC).", "r²SCAN response to a field in VASP, 4 runs (100 atoms): 797 to 1,619 s each on 16 vCPUs (AMD EPYC, Intel Xeon).", "r²SCAN+rVV10 force constants in VASP, 4 runs (100 atoms): 374 to 1,028 s each on 16 vCPUs (AMD EPYC, Intel Xeon).", "r²SCAN+rVV10 elastic constants in VASP, 6 runs (100 atoms): 660 to 1,510 s each on 16 vCPUs (AMD EPYC, Intel Xeon).", "HSE06 levels in VASP, 4 runs (100 atoms): 98 to 235 s each on 16 vCPUs (AMD EPYC, Intel Xeon).", "r²SCAN optical spectrum in VASP, 4 runs (100 atoms): 306 to 551 s each on 16 vCPUs (AMD EPYC, Intel Xeon)."]}